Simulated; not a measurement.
{"formula": "BeCdSn2As4", "space_group": "I-4", "property": "point defect", "of": {"defect": "Sn on Be's site"}, "method": {"name": "r²SCAN+rVV10 supercell at one k-point, searched from several starting structures in PBEsol, corrected for its size, and set against HSE06's band edges", "program": "VASP 6.6.1, with our DFT code for the band edges and the permittivity, and pydefect 0.10.1 for the correction"}, "notes": ["Charges from +2 to 0 were calculated, in a supercell of 48 atoms whose images lie 10.9 Å apart. There, at one mean-value k-point, away from Γ, VASP relaxed twelve defect structures with PBEsol, and then, with r²SCAN+rVV10, the best at each charge that the defect held. A relaxation stops, often at its first step in the second functional, once it is predicted to gain under 4 meV more in the first or 8 meV in the second, and that gain is counted. One that runs out of steps may have up to 50 meV left. The size correction (after Kumagai and Oba) uses a static permittivity of 13.9 to 14.1 by axis, from our DFT code's perturbation theory with r²SCAN. That functional gives this crystal a direct gap of only 0.51 eV, so the permittivity is a rough one, from a coarse k-mesh that avoids the points of high symmetry.", "Only the nearest neighbours are listed, so longer bonds may be left out.", "The remaining notes are on the crystal's structure and ground state.", "With spin–orbit coupling a gap in r²SCAN+rVV10 is usually too narrow, so it needn't be nearer the real one than the gap without."], "caution": "Some of these results are doubtful; see the notes after them.", "values": {"host_band_gap_eV": 0.83, "stable_charges": [2, 1, 0], "further_charges_may_be_stable": true, "transition_levels": [{"charges": "+2/+1", "above_valence_band_eV": 0.81, "below_conduction_band_eV": 0.02, "kind": "shallow donor"}, {"charges": "+1/0", "above_valence_band_eV": 0.83, "below_conduction_band_eV": 0.01, "kind": "shallow donor"}], "formation_energy_with_fermi_level_at_valence_band_top_eV": {"+2": -0.21, "+1": 0.6, "0": 1.43}, "formation_energy_with_fermi_level_in_mid_gap_eV": 0.63, "growth_for_these_energies": {"favours_the_defect": "most", "chemical_potentials_from_elements_at_0_K_eV": {"Sn": -0.07, "Be": -0.74}, "in_equilibrium_with": ["the phases into which the crystal would decompose, in its place", "solid BeSnAs₂ from the Materials Project", "solid SnAs from the Materials Project"]}, "opposite_growth": {"chemical_potentials_from_elements_at_0_K_eV": {"Sn": -0.31, "Be": -0.47}, "in_equilibrium_with": ["the phases into which the crystal would decompose, in its place", "solid BeSnAs₂ from the Materials Project", "solid CdSnAs₂ from the Materials Project", "solid BeAs₂ (structure by analogy)", "solid Cd₃As₂ from the Materials Project"], "adds_to_formation_energy_eV": 0.5}}, "structure": {"cell": {"a": 5.817, "c": 11.733}, "sites": [["Be", "2a", 0, 0, 0], ["Cd", "2c", 0, 0.5, 0.25], ["Sn", "2b", 0, 0, 0.5], ["Sn", "2d", 0, 0.5, 0.75], ["As", "8g", 0.2238, 0.2248, 0.8854]], "relaxed_in": "r²SCAN+rVV10", "starting_structure": "a calculated one from the Open Quantum Materials Database"}, "ground_state": {"method": "r²SCAN+rVV10", "program": "our DFT code", "energy_above_hull_meV_per_atom": 22, "magnetic_order": "none"}, "notes_on_the_results": {"notes": ["Aligned by the mean electrostatic potential, HSE06's valence-band top lies 0.17 eV below r²SCAN+rVV10's, and its conduction-band bottom 0.19 eV above r²SCAN+rVV10's, whose gap is 0.48 eV with the supercell's settings. These values leave out spin–orbit coupling, which narrows the ground state's gap by 0.10 eV. Unless it is said below, a deep level stays put while those edges move, so its depth changes by that edge's shift.", "The level (+2/+1) is shallow: no deeper state of its electron was found by a search that began in PBEsol, and a hydrogen-like model with a calculated band mass of 0.084 free-electron masses binds it by roughly 0.023 eV. The level (+1/0) is shallow: no deeper state of its electron was found by a search that began in PBEsol, and a hydrogen-like model with a calculated band mass of 0.084 free-electron masses binds it by under 0.01 eV.", "At a charge of +2, it has 4 As at 2.59 Å, where Be had 4 As at 2.28 Å.", "At a charge of 0 it or the atoms near it can rearrange, but the best such structure that was found misses being stable by 0.24 eV where it comes nearest: it has 3 As at 2.63 Å, where Be had 4 As at 2.28 Å (of which 1 As is now 3.34 Å away), and lies 1.3 Å off the site.", "These energies put the crystal 22 meV per atom above its competing phases of other formulas, which is within the functional's error, so it is taken as level with them, which narrows the chemical potentials' range or fixes them.", "No run was made at a negative charge, since the search stops where PBEsol shows no level of the defect's own for more electrons, so such a state isn't ruled out.", "With the Fermi level less than 0.10 eV above the valence-band top its energy is below zero, so it would form until it had pushed the Fermi level back. The supercell's shape and volume were held, and the strain around this Sn reaches its images, so the formation energies may be too high or too low.", "The remaining notes are on the crystal's structure and ground state.", "In r²SCAN+rVV10, a gap as narrow as this crystal's is often half the real one, or less."], "on_the_method": {"known_error": "This sort of defect wasn't checked systematically, but donors' levels deeper than 0.1 eV were 0.4 eV from measured ones on average, and anion vacancies' 0.6 eV; formation energies were 0.5 eV off for Schottky and Frenkel pairs, nearly all in halides, and a like calculation of neutral oxygen vacancies was 0.8 eV off."}}, "run_times": {"this_property": ["Our DFT code, r²SCAN single point, 2 runs (8 atoms): 9 s (4×4×4 k-mesh) and 15 s (200 k-points) on 4 vCPUs (AMD EPYC).", "Our DFT code, r²SCAN single point with band energies, 2 runs (8 atoms, 128 k-points): 10 s (bands at 3 k-points) and 24 s (bands at 97 k-points) on 4 vCPUs (AMD EPYC).", "Our DFT code, HSE06 single point with band energies (8 atoms, 75 k-points, bands at 1 k-point): 44 s on 16 vCPUs (AMD EPYC).", "Our DFT code, r²SCAN single point with band energies (8 atoms, 5×5×5 k-mesh, bands at 4 k-points): 15 s on 4 vCPUs (AMD EPYC).", "Our DFT code, r²SCAN DFPT permittivity and Born charges with their ground state (8 atoms, 4×4×4 k-mesh): 3.2 min on 16 vCPUs (AMD EPYC).", "Our DFT code, r²SCAN DFPT Γ-point phonons with their ground state (8 atoms, 4×4×4 k-mesh): 11 min on 16 vCPUs (AMD EPYC).", "pydefect, finite-size charge corrections, 9 runs: 2 to 3 s each on 4 vCPUs (AMD EPYC), summing to 20 s.", "Its runs, timed or not, include those on the perfect crystal, and any on an element, but not those behind its hull of competing phases."]}}